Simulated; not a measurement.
{"material": "amorphous Al₀.₇Ga₀.₃O₁.₅ on monolayer WSe₂", "family": "amorphous insulators on monolayer channels", "design": {"channel": "WSe2", "host": "Al", "guest": "Ga", "share": 0.3, "nitrogen": 0}, "what": "one cell of amorphous Al₀.₇Ga₀.₃O₁.₅", "formula": "Al35Ga15O75", "method": "Quenched from the melt with the learned potential PET-MAD, which also gave the vibrations, and relaxed with its cell in r²SCAN (our DFT code). The gap with vibrations is from one snapshot, so its difference from the gap at rest is noisy. A gap is at Γ. It passes over one filled level for every 20 anions, and up to as many empty ones that are spread over fewer than ten atoms. Our DFT code is version 0.2.0, and VASP is version 6.6.1, in our patched build r10. PET-MAD gives forces in two ways, as the gradient of its energy and by a quicker direct prediction, which needn't agree with it. This cell was quenched with the gradient, and the glasses in the method's own check against measurements with the direct forces. The optical permittivity is from r²SCAN in VASP.", "check_against_measurements": {"summary": "This method failed its check, against 20 barriers for holes by photoemission on MoS₂ and WS₂ of one or more layers. A change of insulator was 1.31 eV off (root mean square), where 0.5 was allowed and predicting no change gives 1.28. The values were 1.0 eV off, and the worst, one each of TiO₂ and ZnO, 2.5 eV. Three changes of channel on silica were 0.95 eV off, against 0.57. Six conduction edges by internal photoemission were from 0.4 eV too low to 1.4 eV too high. These figures are from before hydrogen was tethered to the anions in the melt. The channel's gap, which the barrier for electrons subtracts, is unchecked, as are the density, the permittivity and the bonds.", "properties": {}}, "caveats": ["By our own rule, a cell is partly crystallised if its cations' strongest Bragg peak is over half a perfect crystal's. Glassy ones have 0.15 to 0.4 of it, and some lie between.", "The hybrid's gaps of these glasses can miss those of real films by about 2 eV either way. Silica's is 9.9 eV against a measured 8.9 (Afanas'ev and Stesmans, 2000)."], "quench_ps": 14.1, "partly_crystallised": false, "density_g_cm3": 3.739, "optical_permittivity_zz": 2.935, "gap_ev": {"r2scan": 3.88, "hse06": 5.022, "dielectric_dependent_pbe0": 6.703, "dielectric_dependent_pbe0_with_vibrations": 6.481}, "cations": {"Al": {"anions_around": 4.686, "median_bond_angstrom": 1.816}, "Ga": {"anions_around": 4.267, "median_bond_angstrom": 1.868}}, "largest_force_left_ev_angstrom": 0.046, "structure_from_learned_potential": {"lattice_angstrom": [[11.251, 0.0, 0.0], [0.0, 11.251, 0.0], [0.0, 0.0, 11.251]], "sites_fractional": [["Al", 0.9025, 0.2665, 0.3311], ["O", 0.6196, 0.1822, 0.523], ["O", 0.159, 0.2079, 0.5986], ["O", 0.011, 0.9683, 0.7887], ["Al", 0.9067, 0.303, 0.8412], ["Al", 0.4947, 0.27, 0.5539], ["O", 0.4072, 0.0866, 0.985], ["Ga", 0.3713, 0.9755, 0.6285], ["Al", 0.1188, 0.2731, 0.0637], ["Al", 0.6782, 0.0466, 0.4933], ["Ga", 0.9496, 0.815, 0.7869], ["O", 0.9649, 0.2567, 0.0151], ["O", 0.7639, 0.2956, 0.9192], ["O", 0.4372, 0.1016, 0.228], ["O", 0.6213, 0.0741, 0.8428], ["Al", 0.4349, 0.7217, 0.7454], ["Al", 0.1095, 0.3956, 0.2974], ["O", 0.0945, 0.7392, 0.7397], ["Al", 0.6361, 0.6184, 0.3587], ["Al", 0.9052, 0.9869, 0.5417], ["O", 0.2421, 0.1278, 0.7836], ["Ga", 0.8202, 0.4873, 0.4533], ["O", 0.6738, 0.5448, 0.5021], ["O", 0.2877, 0.9233, 0.1143], ["O", 0.2481, 0.2826, 0.9637], ["O", 0.5246, 0.7183, 0.4248], ["O", 0.9421, 0.4579, 0.8496], ["Ga", 0.3705, 0.7362, 0.4649], ["O", 0.5962, 0.9886, 0.3751], ["O", 0.8357, 0.3406, 0.6935], ["Ga", 0.4006, 0.4453, 0.3632], ["O", 0.3179, 0.7374, 0.623], ["O", 0.103, 0.5261, 0.3939], ["Al", 0.0774, 0.5718, 0.5447], ["O", 0.6436, 0.7343, 0.2357], ["O", 0.7803, 0.5561, 0.3076], ["O", 0.4141, 0.1357, 0.6207], ["O", 0.7242, 0.8719, 0.8505], ["O", 0.4966, 0.304, 0.9002], ["Al", 0.4354, 0.6118, 0.9617], ["Ga", 0.1701, 0.0298, 0.1554], ["O", 0.8304, 0.8762, 0.1805], ["O", 0.0555, 0.2505, 0.3671], ["Ga", 0.9831, 0.0731, 0.915], ["Al", 0.9576, 0.5984, 0.9275], ["Al", 0.6993, 0.7026, 0.8422], ["Ga", 0.8611, 0.8019, 0.3341], ["Al", 0.8436, 0.4836, 0.183], ["Al", 0.2649, 0.1278, 0.9329], ["Ga", 0.5761, 0.4149, 0.1577], ["O", 0.9026, 0.5805, 0.0766], ["O", 0.4403, 0.3205, 0.1463], ["O", 0.103, 0.722, 0.5024], ["O", 0.4348, 0.707, 0.0875], ["O", 0.1937, 0.6542, 0.1732], ["O", 0.451, 0.2946, 0.4025], ["Al", 0.7367, 0.7934, 0.5836], ["O", 0.3645, 0.3537, 0.6318], ["O", 0.8464, 0.1628, 0.2254], ["Al", 0.5808, 0.8377, 0.3373], ["Al", 0.1875, 0.5421, 0.0668], ["O", 0.4503, 0.8808, 0.2513], ["O", 0.1251, 0.4157, 0.1322], ["O", 0.1154, 0.5794, 0.9321], ["O", 0.184, 0.5333, 0.665], ["Al", 0.1836, 0.6263, 0.801], ["Al", 0.3356, 0.5058, 0.6167], ["O", 0.983, 0.7196, 0.2814], ["Al", 0.3451, 0.2283, 0.2693], ["Al", 0.4213, 0.0099, 0.3575], ["O", 0.0477, 0.0339, 0.5398], ["O", 0.4627, 0.5716, 0.6821], ["O", 0.814, 0.3235, 0.4488], ["O", 0.7229, 0.7059, 0.006], ["Ga", 0.6401, 0.4003, 0.894], ["O", 0.9994, 0.1848, 0.7925], ["Ga", 0.3176, 0.7737, 0.1873], ["O", 0.862, 0.6575, 0.798], ["Al", 0.442, 0.99, 0.1172], ["Al", 0.7966, 0.2196, 0.0677], ["O", 0.5776, 0.9237, 0.0505], ["Ga", 0.1422, 0.1393, 0.4504], ["Ga", 0.61, 0.9409, 0.7525], ["O", 0.8584, 0.9633, 0.3902], ["O", 0.6954, 0.5125, 0.7858], ["Al", 0.7447, 0.2648, 0.5857], ["O", 0.3489, 0.5555, 0.4695], ["Al", 0.1019, 0.0789, 0.695], ["Al", 0.3815, 0.3563, 0.0049], ["O", 0.0461, 0.9947, 0.2424], ["Al", 0.2926, 0.2225, 0.6699], ["O", 0.2852, 0.1067, 0.3796], ["Al", 0.8954, 0.0126, 0.2359], ["O", 0.9454, 0.4, 0.2628], ["O", 0.9239, 0.537, 0.5781], ["O", 0.9669, 0.7684, 0.9535], ["O", 0.6054, 0.3657, 0.626], ["Al", 0.8539, 0.5005, 0.7261], ["O", 0.3292, 0.5022, 0.009], ["O", 0.2662, 0.3689, 0.3077], ["Al", 0.6091, 0.5282, 0.6459], ["O", 0.3248, 0.6667, 0.8485], ["O", 0.3971, 0.9136, 0.4809], ["O", 0.6617, 0.7006, 0.6797], ["O", 0.5599, 0.4958, 0.0078], ["Ga", 0.867, 0.7513, 0.0804], ["O", 0.4578, 0.8842, 0.7386], ["O", 0.8806, 0.8495, 0.6227], ["O", 0.6562, 0.9298, 0.5968], ["Al", 0.5412, 0.1607, 0.9444], ["O", 0.5351, 0.5093, 0.2856], ["O", 0.8118, 0.1085, 0.5647], ["Al", 0.7, 0.9982, 0.9697], ["O", 0.2097, 0.1897, 0.171], ["O", 0.2629, 0.7609, 0.3443], ["O", 0.5392, 0.6952, 0.8713], ["O", 0.2119, 0.95, 0.6529], ["Al", 0.172, 0.804, 0.6183], ["O", 0.1297, 0.0738, 0.9949], ["Ga", 0.5911, 0.7625, 0.084], ["Al", 0.1247, 0.6793, 0.3311], ["O", 0.8476, 0.052, 0.0038], ["O", 0.6517, 0.1427, 0.0536], ["O", 0.7375, 0.7628, 0.4303], ["O", 0.7362, 0.3709, 0.1428]]}, "structure_after_r2scan": {"lattice_angstrom": [[11.208, 0.033, 0.062], [0.033, 11.266, -0.09], [0.062, -0.09, 11.222]], "sites_fractional": [["Al", 0.9039, 0.2677, 0.33], ["O", 0.6268, 0.1822, 0.5075], ["O", 0.1626, 0.2054, 0.5977], ["O", 0.0096, 0.9708, 0.7874], ["Al", 0.9066, 0.3043, 0.8351], ["Al", 0.4995, 0.266, 0.5482], ["O", 0.406, 0.0858, 0.9854], ["Ga", 0.3731, 0.9738, 0.6272], ["Al", 0.1179, 0.2735, 0.0641], ["Al", 0.6862, 0.043, 0.4861], ["Ga", 0.9486, 0.8171, 0.7913], ["O", 0.9648, 0.2538, 0.0179], ["O", 0.7652, 0.2929, 0.9155], ["O", 0.4375, 0.1015, 0.2266], ["O", 0.6194, 0.0726, 0.8422], ["Al", 0.436, 0.7218, 0.746], ["Al", 0.1099, 0.396, 0.2965], ["O", 0.0953, 0.7416, 0.7425], ["Al", 0.6387, 0.6187, 0.3613], ["Al", 0.903, 0.989, 0.5558], ["O", 0.2467, 0.1272, 0.7819], ["Ga", 0.8202, 0.4865, 0.4536], ["O", 0.67, 0.5383, 0.5022], ["O", 0.2836, 0.9235, 0.1143], ["O", 0.247, 0.2811, 0.9633], ["O", 0.5255, 0.7189, 0.4268], ["O", 0.9419, 0.458, 0.85], ["Ga", 0.3692, 0.7337, 0.4655], ["O", 0.5934, 0.986, 0.3739], ["O", 0.838, 0.3426, 0.6912], ["Ga", 0.402, 0.4446, 0.3608], ["O", 0.3179, 0.7382, 0.6245], ["O", 0.1006, 0.5283, 0.3915], ["Al", 0.0769, 0.5733, 0.5442], ["O", 0.6453, 0.7364, 0.2381], ["O", 0.781, 0.5531, 0.3077], ["O", 0.4193, 0.1335, 0.616], ["O", 0.7257, 0.8721, 0.8488], ["O", 0.4959, 0.3027, 0.8992], ["Al", 0.4361, 0.6113, 0.9607], ["Ga", 0.1655, 0.0317, 0.1569], ["O", 0.8311, 0.8803, 0.1867], ["O", 0.0558, 0.2534, 0.3689], ["Ga", 0.983, 0.0776, 0.9147], ["Al", 0.9568, 0.5995, 0.928], ["Al", 0.6999, 0.7033, 0.8426], ["Ga", 0.8587, 0.8052, 0.3382], ["Al", 0.8447, 0.4818, 0.1813], ["Al", 0.2647, 0.1261, 0.9319], ["Ga", 0.5765, 0.4156, 0.155], ["O", 0.9031, 0.5819, 0.0783], ["O", 0.44, 0.3216, 0.1444], ["O", 0.102, 0.7227, 0.5039], ["O", 0.4352, 0.7056, 0.0886], ["O", 0.1904, 0.6559, 0.1708], ["O", 0.4517, 0.2942, 0.3993], ["Al", 0.7395, 0.7901, 0.5857], ["O", 0.366, 0.3522, 0.6293], ["O", 0.8443, 0.1636, 0.2267], ["Al", 0.5713, 0.8374, 0.3361], ["Al", 0.1862, 0.5428, 0.0644], ["O", 0.4455, 0.8805, 0.2491], ["O", 0.1268, 0.417, 0.1312], ["O", 0.1149, 0.58, 0.9306], ["O", 0.1835, 0.5346, 0.6637], ["Al", 0.1844, 0.6286, 0.8009], ["Al", 0.336, 0.5037, 0.6156], ["O", 0.9841, 0.7281, 0.2803], ["Al", 0.3447, 0.2283, 0.2685], ["Al", 0.4199, 0.0122, 0.3574], ["O", 0.0454, 0.0344, 0.5398], ["O", 0.4622, 0.5697, 0.6825], ["O", 0.8168, 0.3231, 0.45], ["O", 0.7246, 0.7091, 0.0066], ["Ga", 0.6411, 0.3978, 0.8911], ["O", 0.0039, 0.1873, 0.7919], ["Ga", 0.3147, 0.7744, 0.1863], ["O", 0.8627, 0.657, 0.7999], ["Al", 0.439, 0.9891, 0.1157], ["Al", 0.7966, 0.2183, 0.0652], ["O", 0.5772, 0.9238, 0.0509], ["Ga", 0.1386, 0.1381, 0.4484], ["Ga", 0.6128, 0.9406, 0.7487], ["O", 0.8443, 0.9701, 0.4018], ["O", 0.6958, 0.512, 0.7856], ["Al", 0.746, 0.2627, 0.5857], ["O", 0.3494, 0.5546, 0.4697], ["Al", 0.1048, 0.0799, 0.694], ["Al", 0.3798, 0.3557, 0.0043], ["O", 0.0443, 0.0034, 0.2543], ["Al", 0.2966, 0.2209, 0.6676], ["O", 0.2839, 0.1072, 0.3779], ["Al", 0.8921, 0.0157, 0.2449], ["O", 0.9465, 0.3983, 0.2599], ["O", 0.9234, 0.5384, 0.5785], ["O", 0.9664, 0.7699, 0.9562], ["O", 0.6064, 0.3592, 0.6297], ["Al", 0.8552, 0.5016, 0.7262], ["O", 0.3291, 0.5021, 0.0059], ["O", 0.2661, 0.3693, 0.308], ["Al", 0.6089, 0.5231, 0.6473], ["O", 0.3252, 0.6682, 0.8497], ["O", 0.3944, 0.9125, 0.4774], ["O", 0.6625, 0.6994, 0.6808], ["O", 0.5611, 0.4959, 0.006], ["Ga", 0.8676, 0.753, 0.0851], ["O", 0.4601, 0.8831, 0.7363], ["O", 0.8813, 0.8487, 0.6274], ["O", 0.6592, 0.9277, 0.592], ["Al", 0.5397, 0.1607, 0.9452], ["O", 0.536, 0.5112, 0.2844], ["O", 0.8088, 0.1088, 0.5838], ["Al", 0.6988, 0.9986, 0.9683], ["O", 0.2078, 0.1908, 0.1708], ["O", 0.263, 0.7567, 0.3447], ["O", 0.5396, 0.6959, 0.8719], ["O", 0.212, 0.9508, 0.6513], ["Al", 0.1713, 0.8047, 0.6199], ["O", 0.1295, 0.0719, 0.9945], ["Ga", 0.591, 0.7632, 0.0859], ["Al", 0.1233, 0.6801, 0.3308], ["O", 0.8455, 0.0532, 0.0006], ["O", 0.6502, 0.1444, 0.0527], ["O", 0.746, 0.7488, 0.4359], ["O", 0.7372, 0.3705, 0.139]]}, "run_times": ["r²SCAN and HSE06 on the channel in our DFT code, 2 runs (3 to 12 atoms): 24 to 45 s each on 16 vCPUs (AMD EPYC, Intel Xeon).", "melt and quench of the film with PET-MAD, 16 runs (162 atoms): 1,930 to 3,237 s each on 4 vCPUs (AMD EPYC).", "relaxation of the sheet on the film with PET-MAD and D3, 16 runs (198 atoms): 364 to 980 s each on 4 vCPUs (AMD EPYC).", "r²SCAN+rVV10 relaxation of the stack in our DFT code, 16 runs (198 atoms): 70 to 210 s each on 16 vCPUs (AMD EPYC, Intel Xeon).", "melt, quench and vibrations of the glass with PET-MAD, on its energy's gradient, 6 runs (125 atoms): 5,572 to 5,765 s each on 4 vCPUs (AMD EPYC).", "r²SCAN relaxation of the glass in our DFT code, 6 runs (125 atoms): 160 to 303 s each on 16 vCPUs (AMD EPYC, Intel Xeon).", "levels of the glass in our DFT code, once with HSE06 and twice with dielectric-dependent PBE0, 6 runs (125 atoms): 225 to 389 s each on 16 vCPUs (AMD EPYC, Intel Xeon)."]}